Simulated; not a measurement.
{"formula": "Y4Ir3Cu", "space_group": "P4/mmm", "property": "optical response and colour of a metal", "method": {"name": "r²SCAN", "program": "dft", "known_error": "In our tests on 21 metals, its reflectance near 633 nm missed the measured one by 4 percentage points in the median, but by 19 to 28 in copper, TiN and AuAl₂, and in an earlier test by 38 in VN."}, "notes": ["The spectrum is that of independent particles, without local fields or spin–orbit coupling. The free electrons' damping isn't calculated, but taken as 0.1 eV. The transitions between bands are smeared by 0.1 eV, and their lifetimes, which would smooth peaks and dips, are left out.", "A reflectance is a flat surface's at normal incidence, and the colour is that of its mirror reflection in daylight. They and ε are means over polarisations. The film is free-standing and has that mean ε, and the sunlight is AM1.5G. The sphere is far smaller than the wavelength, and a value for a range is a mean over photon energy.", "These are the figures of the magnetic order that is given, and can change much with that order. The plasma energy and colour can be far off if the moments are false.", "The lowest plasmon is taken as the first energy at which ε₁ rises through zero with an ε₂ under 2, or under 5 if that zero is sharp. The strongest peak of energy loss can lie far higher. Over 8 eV ε₁ often grazes zero, so the plasmon can be many eV wide, and another zero could have counted. Its energy hasn't been tested against measurement."], "caution": "The crystal's structure or ground state is in some doubt; see the notes after the results.", "structure": {"cell": {"a": 4.84, "c": 6.877}, "sites": [["Y", "4i", 0, 0.5, 0.2474], ["Ir", "1a", 0, 0, 0], ["Ir", "1b", 0, 0, 0.5], ["Ir", "1c", 0.5, 0.5, 0], ["Cu", "1d", 0.5, 0.5, 0.5]], "relaxed_in": "r²SCAN", "starting_structure": "a calculated one from the Alexandria database"}, "values": {"unscreened_plasma_energy_of_free_electrons_eV": 4.65, "least_unscreened_plasma_energy_over_polarisations_eV": 4.58, "polarisation_of_plasmon_and_onset": "none, as they are those of the mean ε", "lowest_plasmon_eV": 10.88, "interband_onset_eV": null, "reflectance_percent": {"450 nm": 38, "550 nm": 41, "633 nm": 54, "650 nm": 57}, "permittivity_at_633_nm": {"ε1": -4.7, "ε2": 9.8}, "interband_ε2": {"0.5 eV": 81, "0.75 eV": 54, "1 eV": 34, "1.25 eV": 22, "1.5 eV": 15, "2 eV": 9.2, "3 eV": 9.5, "5 eV": 12}, "plasmonic_quality_−ε1/ε2_at_633_nm": 0.48, "colour_CIELAB": {"L*": 72, "a*": 9, "b*": 7, "C*": 11}, "sunlight_absorbed_by_an_opaque_piece_percent": 40, "daylight_through_a_10_nm_film_percent": 44, "width_of_hyperbolic_range_eV": 0.0, "absorption_of_a_small_sphere_in_water_um2_per_um3": {"400 to 700 nm": 23, "700 to 1350 nm": 5.9}, "mean_interband_ε2_from_800_to_2500_nm": 38}, "ground_state": {"method": "r²SCAN", "program": "dft", "energy_above_hull_meV_per_atom": 32, "magnetic_order": "ferromagnetic", "kind_of_order_is_decided_in_this_method": false}, "notes_on_the_results": {"notes": ["The free electrons' plasma energy is 4.65 eV (4.7 across c and 4.6 along c). The mean ε₁ first rises through zero at 2.31 eV, but with an ε₂ of 8.3 that is too damped to count as a plasmon. The lowest zero that is sharp, or has little loss, is the plasmon at 10.88 eV.", "Up to 8 eV, the mean ε₂ of the transitions between bands has a local peak of 14 at 4.8 eV. It is already over 1 at 0.3 eV, the lowest energy that is looked at, so no onset is given. A clear window, in which it stays under 1 just above the plasmon, is looked for only where the plasmon lies under 5 eV.", "At 633 nm, depending on the polarisation, it reflects 55% across c and 52% along c, a contrast of 3 points.", "Between 0.5 and 5 eV, a small sphere of it in water absorbs with its most prominent peak at 2.22 eV, where its cross-section for each volume is 26 μm² per μm³ and ε is −1.3 + 8.2i for the polarisation that absorbs most. By 5 eV that cross-section has risen further, to 43. The sphere's plasmon needs ε₁ near −3.5 and a small ε₂.", "The remaining notes are on the crystal's structure and ground state.", "The magnetic order is undecided, since the lowest states are too close to rank with confidence. DFT often gives a metal weak moments that the real one lacks, so this one's may not be real."]}, "run_times": {"this_property": ["r²SCAN single point with independent-particle optics (8 atoms, 500 k-points, 142 bands, k·p interpolation between the k-points, spin-polarised): 3.7 min on 4 vCPUs (AMD EPYC)."]}}